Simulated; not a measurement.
{"formula": "GdHICl", "space_group": "P6_3mc", "property": "relaxed structure and formation energy", "method": {"name": "r²SCAN+rVV10", "program": "dft", "known_error": "On layered crystals in our tests, it missed measured formation enthalpies by 0.08 eV per atom and volumes by 1.9% on average. Its competing phases and elements may have used any of our builds. Put on one zero, their energies agreed within 0.13 meV per atom in nine of ten, but about one magnetic run in fifty ended in another state."}, "notes": ["A learned potential took the relaxation's first steps, and DFT finished it. No distortion of lower symmetry was looked for, except any that an order of spins or orbitals brings, so the crystal may be unstable against one.", "The values with spin–orbit coupling rest on a further run, with no atom moved and the spins started along c. All the others leave it out.", "The hull is built from a list of measured and predicted phases of these elements, in the same method. Most of those were relaxed by a learned potential and then loosely by DFT, which in a few left the potential's cell as it was.", "The formation energy leaves out zero-point energy, which matters with so much hydrogen.", "Our list of phases has no other structure of this formula, so none was compared.", "Its gap is called direct or indirect in the zone of the magnetic cell, which is 4 times as large as the crystal's primitive cell and folds its bands.", "The gap of a halide in r²SCAN+rVV10 is typically 25 to 35% too narrow, by our tests.", "With spin–orbit coupling a gap in r²SCAN+rVV10 is usually too narrow, so it needn't be nearer the real one than the gap without.", "r²SCAN+rVV10 can choose the wrong magnetic order, or give one to a crystal that really has none."], "caution": "Some of these results are doubtful; see the notes after them.", "values": {"formation_energy_eV_per_atom": -1.724, "energy_above_hull_meV_per_atom": 12, "cohesive_energy_eV_per_atom": 4.07, "band_gap_eV": 2.96, "gap_is_direct": false, "least_direct_gap_eV": 2.97, "density_g_per_cm3": 5.67, "volume_Å3_per_atom": 23.47, "magnetic_order": "antiferromagnetic", "kind_of_order_is_decided_in_this_method": true, "net_moment_μB_per_formula_unit": 0.0, "formation_energy_with_spin_orbit_eV_per_atom": -1.718, "band_gap_with_spin_orbit_eV": 2.53, "dimensions_of_bonding": 2, "is_polar": true, "nearest_neighbours_Å": {"Gd–H": 2.26, "Gd–Cl": 2.82, "H–I": 3.1}, "neighbours": {"Gd": "3 H at 2.26 Å, 3 Cl at 2.82 Å and 3 I at 3.13 Å", "H": "3 Gd at 2.26 Å", "I": "3 H at 3.10 Å and 3 Gd at 3.13 Å", "Cl": "3 Gd at 2.82 Å"}, "shortest_distances_of_other_pairs_Å": {"Gd–Gd": 3.91}, "lowest_mixture_of_other_formulas": [{"formula": "GdHCl2", "space_group": "P6_3/mmc", "share_of_atoms": 0.5, "formation_energy_eV_per_atom": -2.084, "structure_is_from": "OQMD"}, {"formula": "GdHI2", "space_group": "P6_3/mmc", "share_of_atoms": 0.5, "formation_energy_eV_per_atom": -1.388, "structure_is_from": "OQMD"}], "energy_above_that_mixture_meV_per_atom": 12}, "structure": {"cell": {"a": 3.911, "c": 14.169}, "sites": [["Gd", "2a", 0, 0, 0], ["H", "2b", "1/3", "2/3", 0.0035], ["I", "2b", "1/3", "2/3", 0.6531], ["Cl", "2b", "1/3", "2/3", 0.3804]], "relaxed_in": "r²SCAN+rVV10", "before_relaxation": {"source": "a calculated one from the Open Quantum Materials Database", "space_group": "P6_3mc", "cell": {"a": 3.912, "c": 14.873}, "sites": [["Gd", "2a", 0, 0, 0], ["H", "2b", "1/3", "2/3", 0.0045], ["I", "2b", "1/3", "2/3", 0.6463], ["Cl", "2b", "1/3", "2/3", 0.3857]]}}, "notes_on_the_results": {"notes": ["Through its 3 H, 3 I and 3 Cl, Gd shares faces with 6 Gd.", "The strongest bonds, judged by their lengths, form layers, and the shortest contact between those is I–Cl at 3.93 Å.", "The formation energy is relative to ferromagnetic hcp Gd, H₂ molecules, solid I₂ and Cl₂ molecules.", "Its band edges weren't searched for again with spin–orbit coupling, so its gap with that may be too wide."]}, "run_times": {"relaxation_and_ground_state": ["The learned potential PET-OMat, first guess at the structure, which DFT may not use (8 atoms): 11 s on 4 vCPUs (AMD EPYC).", "r²SCAN+rVV10 single point, 7 runs (spin-polarised): from 13 s (8 atoms, 96 k-points, light settings) to 33 s (16 atoms, 36 k-points, light settings) on 4 vCPUs (Intel Xeon), summing to 2.4 min.", "r²SCAN+rVV10 single point, 3 runs (spin-polarised, light settings): from 9 s (16 atoms, 36 k-points) to 26 s (32 atoms, 24 k-points) on 16 vCPUs (Intel Xeon), summing to 60 s.", "r²SCAN+rVV10 relaxation, 2 runs (8 atoms, 72 k-points, spin-polarised): 23 s (2 steps) and 52 s (7 steps) on 4 vCPUs (Intel Xeon).", "r²SCAN+rVV10 relaxation, 4 runs (spin-polarised): from 13 s (8 atoms, 300 k-points, 4 steps) to 66 s (32 atoms, 108 k-points, 2 steps) on 16 vCPUs (Intel Xeon), summing to 1.9 min.", "r²SCAN+rVV10 single point with band energies, 4 runs (32 atoms, spin-polarised): from 63 s (8 k-points, bands at 16 k-points) to 2.5 min (108 k-points, bands at 35 k-points) on 16 vCPUs (Intel Xeon), summing to 7.8 min.", "r²SCAN+rVV10+SOC single point with band energies (32 atoms, 8 k-points, bands at 16 k-points): 90 s on 16 vCPUs (Intel Xeon).", "Together these used 3.5 vCPU-hours."]}}